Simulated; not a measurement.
{"formula": "Ca4YbO(BO3)3", "space_group": "Cm", "property": "electric field gradients and quadrupole couplings", "method": {"name": "r²SCAN", "program": "dft", "known_error": "In our tests on 74 crystals, none a known magnet or with a U, 83 quadrupole couplings lay typically 10% from the measured ones, but small ones can be far off, and in four salts with nearly degenerate d orbitals Fe's Mössbauer splittings were mostly 1.6 to 3 times too large."}, "notes": ["The gradients are for atoms at rest. Vzz is the tensor's principal value of largest size. A coupling is the size of eQVzz/h, for the isotope's tabulated quadrupole moment Q (Stone, IAEA, INDC(NDS)-0833, 2021). A site's number counts its element's sites in the structure's order.", "Spin–orbit coupling is left out, which can move the gradients at and beside Yb. In our tests it moved some heavy elements' by next to nothing, and Bi's in Bi₂Se₃ by over half.", "The gradients are those of the magnetic state, whose order, uneven filling of the orbitals or slight distortion can give a site a gradient or an asymmetry that the structure's symmetry forbids. Where it makes a site's atoms differ, the largest is given. An NQR line leaves out the hyperfine field of that order, which would split it.", "The remaining notes are on the crystal's structure and ground state.", "r²SCAN binds trivalent Yb too weakly, by about 0.6 eV for each Yb atom beyond its usual error, and divalent YbCl₂ by 0.4, in our tests against measurement. It also puts Yb's filled 4f levels too high, which narrows the gap of a compound of divalent Yb or closes it.", "Beside the open 4f shell of trivalent Ce, Eu or Yb, the gap in r²SCAN usually opens at the 4f levels, and was 4 to 8 times too narrow in our tests on five oxides.", "With spin–orbit coupling a gap in r²SCAN is usually too narrow, so it needn't be nearer the real one than the gap without.", "r²SCAN can choose the wrong magnetic order, or give one to a crystal that really has none."], "caution": "Some of these results are doubtful; see the notes after them.", "values": {"sites": {"Ca1": {"Vzz_1e21_V_per_m2": 2.28, "asymmetry": 0.27, "isotope": "43Ca", "quadrupole_coupling_size_MHz": 2.25, "highest_NQR_line_MHz": 0.479}, "Ca2": {"Vzz_1e21_V_per_m2": 1.08, "asymmetry": 0.6, "isotope": "43Ca", "quadrupole_coupling_size_MHz": 1.06, "highest_NQR_line_MHz": 0.219}, "Yb": {"Vzz_1e21_V_per_m2": null}, "B1": {"Vzz_1e21_V_per_m2": 2.77, "asymmetry": 0.06, "Vzz_axis": "along c", "isotope": "11B", "quadrupole_coupling_size_MHz": 2.72, "highest_NQR_line_MHz": 1.36}, "B2": {"Vzz_1e21_V_per_m2": 2.69, "asymmetry": 0.09, "Vzz_axis": "at 90° to its shortest bond (to O)", "isotope": "11B", "quadrupole_coupling_size_MHz": 2.64, "highest_NQR_line_MHz": 1.32}, "O1": {"Vzz_1e21_V_per_m2": 0.5, "asymmetry": 0.92, "isotope": "17O", "quadrupole_coupling_size_MHz": 0.312, "highest_NQR_line_MHz": 0.084}, "O2": {"Vzz_1e21_V_per_m2": -6.79, "asymmetry": 0.65, "isotope": "17O", "quadrupole_coupling_size_MHz": 4.2, "highest_NQR_line_MHz": 1.18}, "O3": {"Vzz_1e21_V_per_m2": -5.7, "asymmetry": 0.6, "isotope": "17O", "quadrupole_coupling_size_MHz": 3.53, "highest_NQR_line_MHz": 0.997}, "O4": {"Vzz_1e21_V_per_m2": -5.89, "asymmetry": 0.58, "isotope": "17O", "quadrupole_coupling_size_MHz": 3.65, "highest_NQR_line_MHz": 1.03}, "O5": {"Vzz_1e21_V_per_m2": -5.11, "asymmetry": 0.68, "isotope": "17O", "quadrupole_coupling_size_MHz": 3.16, "highest_NQR_line_MHz": 0.882}, "O6": {"Vzz_1e21_V_per_m2": 4.98, "asymmetry": 0.99, "isotope": "17O", "quadrupole_coupling_size_MHz": 3.08, "highest_NQR_line_MHz": 0.817}}}, "structure": {"cell": {"a": 8.028, "b": 15.98, "c": 3.497, "beta": 101.17}, "sites": [["Ca", "4b", 0, 0.1117, 0], ["Ca", "4b", 0.1192, 0.3165, 0.3235], ["Yb", "2a", 0.3632, 0, 0.6778], ["B", "2a", 0.7288, 0, 0.3711], ["B", "4b", 0.3081, 0.1932, 0.7534], ["O", "2a", 0.1935, 0, 0.0979], ["O", "2a", 0.5534, 0, 0.275], ["O", "4b", 0.148, 0.1732, 0.5573], ["O", "4b", 0.3156, 0.4254, 0.4189], ["O", "4b", 0.332, 0.2677, 0.9527], ["O", "4b", 0.4432, 0.1396, 0.7468]], "relaxed_in": "r²SCAN", "starting_structure": "a calculated one from the Open Quantum Materials Database"}, "ground_state": {"method": "r²SCAN", "program": "dft", "energy_above_hull_meV_per_atom": 9, "magnetic_order": "ferromagnetic", "kind_of_order_is_decided_in_this_method": false}, "notes_on_the_results": {"notes": ["In 10²¹ V/m², Vzz comes out as −11.8 (asymmetry 0.49) at Yb. That isn't given as a value, since the f shell may be partly filled, and this calculation can't be relied on for which of its orbitals are filled.", "By Löwdin's projections, B1's p orbital along the axis of Vzz holds 0.54 electrons, and the two across it 0.65 each on average; B2's p orbital along the axis of Vzz holds 0.55 electrons, and the two across it 0.65 each on average. These counts move charge from anions to cations, so they compare only between sites with like neighbours, and to about 0.03 electron. In our tests an imbalance of under 0.2 electron followed the gradient poorly.", "Where the asymmetry is near 1, Vzz's sign and axis say little.", "The remaining notes are on the crystal's structure and ground state.", "The magnetic order is undecided, since the lowest states are too close to rank with confidence."]}, "run_times": {"this_property": ["r²SCAN single point with electric field gradients (18 atoms, 192 k-points, spin-polarised): 2.2 min on 16 vCPUs (AMD EPYC).", "r²SCAN single point (18 atoms, 192 k-points, spin-polarised): 2.5 min on 16 vCPUs (AMD EPYC).", "Together these used 74 vCPU-minutes."]}}